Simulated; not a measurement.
{"formula": "Fe5Al3", "space_group": "Im-3m", "property": "phonon-limited electrical resistivity", "method": {"name": "An attempt at harmonic phonons and their coupling to each spin's electrons by linear response in PBEsol, without spin–orbit coupling, and then at the Boltzmann equation with the spins held as they came out, whose result our own script scales to the converged plasma energies", "program": "dft"}, "notes": ["Magnons and disorder of the spins are left out. They add to the resistivity and mix the two spins' currents, the more so the nearer the ordering temperature is, which isn't calculated here.", "These numbers are for spins that are held in order, which can itself make directions differ. If the real crystal orders only below 300 K, or not at all, then at 300 K its current isn't polarised, and any disordered moments may scatter more than the phonons do.", "It's in PBEsol since we don't run r²SCAN's linear response on magnets.", "The remaining notes are on the crystal's structure and ground state.", "r²SCAN puts the magnetic metals Cr, Fe and Co too low in energy beside many of their compounds, so one that has been made can seem unstable, most of all where that element is among its competing phases.", "r²SCAN can give a metal moments that are too large, or that the real one lacks, and can choose the wrong order."], "caution": "Some of these results are doubtful; see the notes after them.", "values": {"resistivity_300K_microohm_cm": null}, "structure": {"cell": {"a": 5.845}, "sites": [["Fe", "2a", 0, 0, 0], ["Fe", "8c", 0.25, 0.25, 0.25], ["Al", "6b", 0, 0.5, 0.5]], "relaxed_in": "r²SCAN", "starting_structure": "a calculated one from the Alexandria database"}, "ground_state": {"method": "r²SCAN", "program": "dft", "energy_above_hull_meV_per_atom": 101, "magnetic_order": "ferromagnetic"}, "notes_on_the_results": {"notes": ["No value is given. PBEsol loses or turns 64% of its moments, so the response would be of another state than the ground state's. Either state may be the real one.", "The run's numbers follow all the same. They may be far off.", "The DFT code relaxed the crystal again in PBEsol, starting from the ground state's magnetic order, where its volume is 10.6% smaller. The moments within its atoms' spheres are 66% below the ground state's, and its net moment is 4.32 μB per formula unit, against the ground state's 12.04. Linear response gave its harmonic phonons and their coupling to each spin's electrons, on a mesh that stands for a supercell 15 Å wide.", "With the spins held as they came out, the Boltzmann equation gives a perfect crystal 27.3 μΩ cm from phonons at 300 K. The mean free path, weighted by the current, is 5.66 nm.", "Carriers, in PBEsol: those of the majority spin have a plasma energy of 2.10 eV and 0.21 states per eV per atom, with λ = 0.18 and λ_tr = 0.21. Those of the minority have a plasma energy of 2.88 eV and 0.62 states per eV per atom, with λ = 0.47 and λ_tr = 0.47. λ_tr counts each collision by how much it turns the current.", "By Ziman's formula, each spin's conductivity goes as its plasma energy squared over λ_tr. If only phonons scatter, and no collision flips a spin, the current's spin polarisation is then +9%.", "By Drude's formula, the resistivity is scaled from the plasma energies on the Fermi surface's mesh to the converged ones. On half as many points along each axis of that mesh, it differs by 2%. For any spin that carries much of the current, the full mesh's density of states is within 3% of the converged one. The phonons' own mesh wasn't refined. The phonons were calculated directly at none of the wavevectors that would double the primitive cell, so an instability there could be missed.", "The remaining notes are on the crystal's structure and ground state.", "Another structure of this formula, one built by analogy with a form of Ni₅Al₃, in space group Cmmm, lies 52 meV per atom below the crystal."], "on_the_method": {"known_error": "It leaves out magnons and disorder of the spins, and in our tests it gave 0.24 to 0.79 times the measured resistivities of seven magnets that are ordered at 300 K, and Fe's current a polarisation of 21%, against 77% measured in a film (arXiv:2412.20531). Those runs had passed the checks that this one failed."}}, "run_times": {"this_property": ["PBEsol single point, 2 runs (8 atoms, spin-polarised): 4 s (5×5×5 k-mesh) and 9 s (10×10×10 k-mesh) on 4 vCPUs (Intel Xeon).", "PBEsol relaxation (8 atoms, 8×8×8 k-mesh, spin-polarised, 7 steps): 14 s on 4 vCPUs (Intel Xeon).", "PBEsol DFPT electron–phonon coupling with its ground state and Boltzmann resistivity (8 atoms, 6×6×6 k-mesh, 3×3×3 q-mesh, 18×18×18 fine k- and q-mesh, spin-polarised): 12 min on 60 vCPUs (Intel Xeon).", "Together these used 12 vCPU-hours."]}}